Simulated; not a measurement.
{"formula": "Na3PaV2Te6", "space_group": "C2/m", "property": "effective masses", "method": {"name": "r²SCAN+rVV10 without spin–orbit coupling or phonons, as the bare bands' conductivity masses, averaged over each edge's carriers at 300 K", "program": "The DFT code and BoltzTraP2 26.3.1"}, "notes": ["A carrier's mass is the harmonic mean over directions.", "The distance to the next band is the least at one k-point, among the states within 0.1 eV of the edge.", "A density-of-states mass is that of one band with both spins which would hold as many carriers.", "The moments are held in their order, which a real crystal may have lost at 300 K. Another order, even of nearly the same energy, can halve or double a heavy mass.", "Values are capped at 50 mₑ. A heavier mass is only rough, and the interpolation's noise can make it far too light.", "In reality an actinide's 5f bands are much changed by spin–orbit coupling and by correlation, which are left out, so the figures for any edge that is made of them are only a rough guide.", "Coordinates of k are in the reciprocal axes of the conventional cell.", "The remaining notes are on the crystal's structure and ground state.", "Few compounds of Pa have been made, so a missing competing phase is likelier than usual.", "A partly filled 5f shell has several states in r²SCAN, and a calculation can end in one that is up to 0.1 eV per atom above the lowest, with another gap and another ranking of the magnetic orders.", "With moments on an open 5f shell, the gap in r²SCAN+rVV10 was typically one to two thirds of HSE06's in our tests, both without spin–orbit coupling, which may narrow them.", "r²SCAN+rVV10 can choose the wrong magnetic order, or give one to a crystal that really has none."], "caution": "Some of these results are doubtful; see the notes after them.", "structure": {"cell": {"a": 7.199, "b": 12.452, "c": 7.867, "beta": 107.81}, "sites": [["Na", "2a", 0, 0, 0], ["Na", "4g", 0, 0.3397, 0], ["Pa", "2d", 0, 0.5, 0.5], ["V", "4h", 0, 0.1673, 0.5], ["Te", "4i", 0.2227, 0, 0.7197], ["Te", "8j", 0.2491, 0.325, 0.7216]], "relaxed_in": "r²SCAN+rVV10", "starting_structure": "a calculated one from the Alexandria database"}, "values": {"electron_mass_mₑ": "over 50", "electron_masses_by_direction_mₑ": {"at 5° from the normal to the ab plane": "over 50", "across that direction": "over 50"}, "electron_density_of_states_mass_mₑ": 16, "effective_density_of_conduction_states_at_300_K_per_cm3": 1.5e+21, "conduction_bottom_at": "zone-boundary point k = (0, 0, 0.5)", "distance_to_the_next_conduction_band_of_its_spin_eV": 0.18, "distance_to_the_conduction_bottom_of_the_other_spin_eV": 0.3, "hole_mass_mₑ": 10, "hole_masses_by_direction_mₑ": {"at 3° from c": 6.1, "at 3° from the normal to the bc plane": 12, "along b": 19}, "hole_density_of_states_mass_mₑ": 8.8, "effective_density_of_valence_states_at_300_K_per_cm3": 6.6e+20, "valence_top_at": "near k = (0.05, 0.58, 0.48)", "distance_to_the_next_valence_band_of_its_spin_eV": 0.0, "distance_to_the_valence_top_of_the_other_spin_eV": 0.49}, "ground_state": {"method": "r²SCAN+rVV10", "program": "dft", "energy_above_hull_meV_per_atom": 0, "magnetic_order": "ferromagnetic", "kind_of_order_is_decided_in_this_method": false}, "notes_on_the_results": {"notes": ["Electrons, whose edge lies at the zone-boundary point k = (0, 0, 0.5): 640 mₑ at 5° from the normal to the ab plane and 260 across that direction, with a harmonic mean of 320. Their density-of-states mass, that of one band with both spins which would hold as many carriers as all their valleys do, is 15.5 mₑ. At the edge's own wavevector, the next band of its spin lies 0.20 eV higher. Among the states within 0.1 eV of the edge, that vertical distance falls to about 0.18 eV. The other spin's edge lies about 0.30 eV higher.", "HSE06 puts the conduction bottom at zone-boundary point k = (0, 1, 0.5), so the electrons' masses may differ from these.", "HSE06 puts the valence top at zone-boundary point k = (0, 1, 0.5), so the holes' masses may differ from these.", "The gap of these bands, 0.69 eV, is well under HSE06's, 1.82, so their edges may be other states than the real ones, or have other shapes.", "The remaining notes are on the crystal's structure and ground state.", "The ground state's moments on protactinium are the spins alone, without the orbital moments that spin–orbit coupling brings. The real moments on protactinium, and their order, may be quite different, or they may vanish.", "The magnetic order is undecided, since the lowest states are too close to rank with confidence.", "The gap depends on the order: in r²SCAN+rVV10 and on the same k-points, another state, with opposed spins and no net moment, has a gap that is 0.06 eV wider."], "on_the_method": {"known_error": "We have no test on magnets or on bands as narrow as its electrons' and holes', whose masses depend strongly on the functional, and whose real carriers often hop as small polarons."}}, "run_times": {"this_property": ["r²SCAN+rVV10 single point with band energies, 6 runs (12 atoms, 162 k-points, spin-polarised): from 32 s (bands at 1 k-point) to 2.1 min (bands at 320 k-points) on 16 vCPUs (Intel Xeon), summing to 6.2 min.", "BoltzTraP2, band interpolation and Boltzmann transport (12 atoms, 19 bands, 326 irreducible k-points): 9 s on 4 vCPUs (Intel Xeon).", "Together these used 99 vCPU-minutes."]}}